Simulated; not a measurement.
{"formula": "RbBiCuCl6", "space_group": "C2", "property": "relaxed structure and formation energy", "method": {"name": "r²SCAN+rVV10", "program": "dft"}, "notes": ["A learned potential took the relaxation's first steps, and DFT finished it. No distortion of lower symmetry was looked for, except any that an order of spins or orbitals brings, so the crystal may be unstable against one.", "The values with spin–orbit coupling rest on a further run, with no atom moved and the spins started along c. All the others leave it out. In our tests on four compounds of Pb, formation energies lay 0.12 eV per atom below measured enthalpies on average without the coupling, and 0.03 below with it.", "The hull is built from a list of measured and predicted phases of these elements, in the same method. Most of those were relaxed by a learned potential and then loosely by DFT, which in a few left the potential's cell as it was.", "In our tests the cohesive energies of 22 transition metals missed by 0.4 eV per atom on average, and a compound carries its elements' errors in proportion.", "Without spin–orbit coupling, which lowers free atoms of Tl, Pb, Bi and Po, the cohesive energy is too high.", "A label such as Cl1 counts that element's sites, in the structure's order.", "The formation energy is relative to bcc Rb, rhombohedral Bi, fcc Cu and Cl₂ molecules.", "Our list of phases has no other structure of this formula, so none was compared.", "r²SCAN binds monovalent Cu in halides too weakly against divalent Cu and the metal, by 0.3 to 0.5 eV for each Cu atom in our tests against measurement. So it makes the real CuCl, CuBr and CuI unstable, and halides with less Cu too stable.", "Without a U, the gap in r²SCAN+rVV10 of a compound with moments on an open d shell can be several times too narrow.", "r²SCAN+rVV10 can choose the wrong magnetic order, or give one to a crystal that really has none."], "caution": "Some of these results are doubtful; see the notes after them.", "structure": {"cell": {"a": 7.025, "b": 11.2, "c": 7.023, "beta": 95.39}, "sites": [["Rb", "2a", 0, 0, 0], ["Bi", "2b", 0, 0.6556, 0.5], ["Cu", "2b", 0, 0.3099, 0.5], ["Cl", "4c", 0.1259, 0.4524, 0.7082], ["Cl", "4c", 0.1701, 0.1659, 0.6799], ["Cl", "4c", 0.1934, 0.7937, 0.7498]], "relaxed_in": "r²SCAN+rVV10", "before_relaxation": {"source": "a calculated one from the Alexandria database", "space_group": "C2", "cell": {"a": 7.261, "b": 11.402, "c": 7.264, "beta": 96.25}, "sites": [["Rb", "2a", 0, 0, 0], ["Bi", "2b", 0, 0.6548, 0.5], ["Cu", "2b", 0, 0.3098, 0.5], ["Cl", "4c", 0.116, 0.4506, 0.7072], ["Cl", "4c", 0.1742, 0.1676, 0.6687], ["Cl", "4c", 0.1793, 0.7909, 0.749]]}}, "values": {"formation_energy_eV_per_atom": -1.311, "energy_above_hull_meV_per_atom": 53, "cohesive_energy_eV_per_atom": 3.02, "band_gap_eV": 1.19, "gap_is_direct": false, "least_direct_gap_eV": 1.25, "density_g_per_cm3": 3.45, "volume_Å3_per_atom": 30.56, "magnetic_order": "ferromagnetic", "kind_of_order_is_decided_in_this_method": false, "net_moment_μB_per_formula_unit": 1.0, "formation_energy_with_spin_orbit_eV_per_atom": -1.262, "band_gap_with_spin_orbit_eV": 1.17, "dimensions_of_bonding": 3, "is_polar": true, "nearest_neighbours_Å": {"Cu–Cl": 2.29, "Bi–Cl": 2.62, "Rb–Cl": 3.22}, "neighbours": {"Rb": "6 Cl (2 at 3.22, 2 at 3.23 and 2 at 3.27 Å) [RbCl₆ octahedron, angles 80 to 110°]", "Bi": "6 Cl (2 at 2.62, 2 at 2.74 and 2 at 2.80 Å) [BiCl₆ octahedron, angles 71 to 108°]", "Cu": "6 Cl (2 at 2.29, 2 at 2.31 and 2 at 2.91 Å) [CuCl₆ octahedron, uneven bonds, angles 85 to 100°]", "Cl1": "1 Cu at 2.29 Å, 1 Bi at 2.80 Å (Cu–Cl–Bi 99°) and 1 Rb at 3.22 Å", "Cl2": "1 Cu at 2.31 Å, 1 Bi at 2.74 Å (Cu–Cl–Bi 101°) and 1 Rb at 3.23 Å", "Cl3": "1 Bi at 2.62 Å, 1 Cu at 2.91 Å (Bi–Cl–Cu 90°) and 1 Rb at 3.27 Å"}, "shortest_distances_of_other_pairs_Å": {"Bi–Cu": 3.87}, "lowest_mixture_of_other_formulas": [{"formula": "RbBi2Cl7", "space_group": "P-1", "share_of_atoms": 0.37, "formation_energy_eV_per_atom": -1.485, "structure_is_by_analogy": true}, {"formula": "CuCl2", "space_group": "C2/m", "share_of_atoms": 0.333, "formation_energy_eV_per_atom": -0.804, "structure_is_from": "the Materials Project"}, {"formula": "Rb2BiCl5", "space_group": "Pnma", "share_of_atoms": 0.296, "formation_energy_eV_per_atom": -1.843, "structure_is_from": "Alexandria"}], "energy_above_that_mixture_meV_per_atom": 53}, "notes_on_the_results": {"notes": ["Another state ties with parallel spins, which are shown by convention.", "The lowest orders that were compared lie within 1 meV per magnetic atom of each other, so in this method the crystal would order only below about 10 K, if at all, unless other pairs of spins couple more strongly.", "Through its 6 Cl, Bi shares edges with 3 Cu. Through its 6 Cl, Cu shares edges with 3 Bi. That count leaves out Rb.", "The magnetic order is undecided, since the lowest states are too close to rank with confidence.", "The gap depends on the order: in r²SCAN+rVV10 and on the same k-points, another state, with opposed spins and no net moment, has a gap that is 0.10 eV wider.", "The band gap is indirect, from the zone-boundary point k = (0, 0, 0.5) to the zone-boundary point k = (0, 1, 0.5). Both edges of the gap belong to the minority spin. The least direct gap within one spin lies at the zone-boundary point k = (0, 1, 0.5). Here k is in the reciprocal axes of the conventional cell."], "on_the_method": {"known_error": "On compounds with a large volume per atom in our tests, it missed measured formation enthalpies by 0.06 eV per atom and volumes by 1.7% on average. Its competing phases and elements may have used any of our builds. Put on one zero, their energies agreed within 0.13 meV per atom in nine of ten, but about one magnetic run in fifty ended in another state."}}, "run_times": {"relaxation_and_ground_state": ["The learned potential PET-MAD, first guess at the structure, which DFT may not use (9 atoms): 7 s on 4 vCPUs (AMD EPYC).", "r²SCAN+rVV10 single point, 6 runs (9 atoms): from 6 s (36 k-points, light settings) to 26 s (32 k-points, spin-polarised) on 4 vCPUs, summing to 70 s.", "r²SCAN+rVV10 single point, 8 runs (spin-polarised): from 8 s (18 atoms, 18 k-points, light settings) to 34 s (18 atoms, 96 k-points) on 16 vCPUs (Intel Xeon), summing to 2.4 min.", "r²SCAN+rVV10 relaxation (9 atoms, 32 k-points, spin-polarised, 8 steps): 23 s on 16 vCPUs (Intel Xeon).", "r²SCAN+rVV10 single point with band energies, 2 runs (9 atoms, 192 k-points, spin-polarised): 15 s (bands at 32 k-points) and 40 s (bands at 84 k-points) on 16 vCPUs.", "r²SCAN+rVV10 single point with band energies (9 atoms, 3×3×3 k-mesh, bands at 18 k-points, spin-polarised): 17 s on 4 vCPUs (AMD EPYC).", "r²SCAN+rVV10+SOC single point with band energies (9 atoms, 3×3×3 k-mesh, bands at 18 k-points): 23 s on 16 vCPUs (Intel Xeon).", "Together these used 71 vCPU-minutes."]}}